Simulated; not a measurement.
{"formula": "PSeS3", "space_group": "P2_1/c", "property": "one free layer's structure and bands, and the energy to peel it off the crystal", "method": {"name": "r²SCAN+rVV10, with HSE06 for the gap that is marked so", "program": "dft", "known_error": "In our tests its exfoliation energies lay within the wide scatter of measurements for three crystals and 35% under the one measurement for a fourth, the gaps of 11 monolayers were on average a fifth narrower than tunnelling spectra give on a substrate (which itself narrows them), and the ionisation energies of three dichalcogenides were within 0.15 eV of the usual values on a substrate, so that with the narrow gaps their affinities came out 0.4 to 0.6 eV too large, while wide-gap BN's ionisation energy was 1.5 eV too small. Those tests were all without HSE06."}, "notes": ["X lies along the layer's a, and Y along its b.", "The layer's values leave out spin–orbit coupling.", "The shortest contact between the crystal's layers is Se–S.", "The layer was relaxed with about 14 Å of vacuum between its images, keeping its symmetry, and wasn't tested for distortions or unstable vibrations. Its cell is converged to about 0.3% by its stress, with any steps made between relaxations in fixed cells.", "The space group and the ground state are the bulk crystal's, as are the sizes of the errors in the later notes, though their warnings about the method hold for the layer too.", "The remaining notes are on the crystal's structure and ground state.", "The gap in r²SCAN+rVV10 is typically 20 to 30% too narrow, by our tests."], "caution": "Some of these results are doubtful; see the notes after them.", "values": {"exfoliation_energy_meV_per_Å2": 13.2, "exfoliation_energy_meV_per_atom": 60, "layer_band_gap_eV": 2.12, "layer_gap_is_direct": null, "layer_least_direct_gap_eV": 2.15, "layer_least_direct_gap_at": "a point 0.5 of the way from Γ to Y", "layer_band_gap_hse06_eV": 2.82, "layer_ionisation_energy_eV": 6.25, "layer_electron_affinity_eV": 4.12, "layer_magnetic_order": "none", "layer_thickness_between_outermost_nuclei_Å": 4.12, "layer_strain_when_freed_percent": {"least": -1.8, "greatest": 2.0}, "layer_spacing_in_the_crystal_Å": 5.72, "shortest_contact_between_layers_Å": 3.49}, "structure": {"free_layer": {"layer_group_in_its_standard_setting": "p2_1/b11", "cell": {"a": 9.164, "b": 9.917, "gamma": 90.0}, "columns": ["element", "x", "y", "height_Å"], "atoms": [["P", 0.5815, 0.9358, -0.536], ["P", 0.9185, 0.4359, -0.536], ["P", 0.0815, 0.5641, 0.536], ["P", 0.4185, 0.0641, 0.536], ["Se", 0.1147, 0.8819, -0.523], ["Se", 0.3853, 0.3819, -0.523], ["Se", 0.6148, 0.6181, 0.523], ["Se", 0.8852, 0.1181, 0.523], ["S", 0.5046, 0.8417, -2.062], ["S", 0.9954, 0.3417, -2.062], ["S", 0.7451, 0.0681, -1.216], ["S", 0.7549, 0.5681, -1.216], ["S", 0.1793, 0.6767, -1.063], ["S", 0.3207, 0.1767, -1.063], ["S", 0.6793, 0.8233, 1.063], ["S", 0.8207, 0.3233, 1.063], ["S", 0.2451, 0.4319, 1.216], ["S", 0.2549, 0.9319, 1.216], ["S", 0.0046, 0.6583, 2.062], ["S", 0.4954, 0.1583, 2.062]], "relaxed_in": "r²SCAN+rVV10"}, "bulk_crystal": {"cell": {"a": 6.576, "b": 9.328, "c": 9.723, "beta": 119.48}, "sites": [["P", "4e", 0.0891, 0.082, 0.0947], ["Se", "4e", 0.102, 0.6218, 0.1469], ["S", "4e", 0.195, 0.8218, 0.8896], ["S", "4e", 0.208, 0.2412, 0.9982], ["S", "4e", 0.3511, 0.0059, 0.2834]], "relaxed_in": "r²SCAN+rVV10", "starting_structure": "a calculated one from the Open Quantum Materials Database"}}, "ground_state": {"method": "r²SCAN+rVV10", "program": "dft", "energy_above_hull_meV_per_atom": 64, "magnetic_order": "none"}, "notes_on_the_results": {"notes": ["The layer's gap comes out indirect, with its valence top at Γ and its conduction bottom at a point 0.5 of the way from Γ to Y, but by under 0.1 eV, too little for the method to settle.", "In HSE06, by the DFT code, at the same positions and without spin–orbit coupling, the layer's gap is 2.82 eV, direct or nearly so. The crystal's gap in HSE06 is 2.54 eV.", "The remaining notes are on the crystal's structure and ground state.", "The crystal's relaxation moved far from the starting structure."]}, "run_times": {"this_property": ["r²SCAN+rVV10 single point, 10 runs (20 atoms, 45 k-points): 5 to 9 s each on 16 vCPUs (AMD EPYC), summing to 78 s.", "r²SCAN+rVV10 single point, 2 runs (20 atoms, 9 k-points, cell with vacuum): 22 to 27 s each on 4 vCPUs (AMD EPYC).", "r²SCAN+rVV10 relaxation in a fixed cell, 4 runs (20 atoms, 9 k-points, cell with vacuum): from 18 s (6 steps) to 22 s (9 steps) on 16 vCPUs (AMD EPYC), summing to 79 s.", "r²SCAN+rVV10 single point with band energies, 3 runs (20 atoms, 9 k-points, cell with vacuum): from 19 s (bands at 20 k-points) to 34 s (bands at 39 k-points) on 16 vCPUs (AMD EPYC), summing to 78 s.", "HSE06 single point with band energies (20 atoms, 4 k-points, bands at 2 k-points, cell with vacuum): 29 s on 32 vCPUs (AMD EPYC).", "HSE06 single point with band energies (20 atoms, 20 k-points, bands at 2 k-points): 21 s on 16 vCPUs (AMD EPYC).", "Together these used 87 vCPU-minutes."]}}